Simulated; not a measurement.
{"formula": "Sr6Ga2Bi", "space_group": "Immm", "property": "magnetic ground state among collinear orders", "method": {"name": "r²SCAN", "program": "dft", "known_error": "On metals with no moment on V to Ni or in an f shell in our tests, it told rightly whether a magnet has a net moment or is an antiferromagnet in 4 of 7, gave moments to 7 of 18 that have no magnetic order, and made weak magnets' moments several times too large. Its competing phases and elements may have used any of our builds. Put on one zero, their energies agreed within 0.13 meV per atom in nine of ten, but about one magnetic run in fifty ended in another state."}, "notes": ["The moments are spins alone, and a site's is that within a sphere whose radius is about 0.4 of its atom's shortest bond.", "A label such as Sr1 counts that element's sites, in the structure's order.", "The values with spin–orbit coupling rest on a further run, with no atom moved and the spins started along c. All the others leave it out.", "The polarisation is averaged over about 0.1 eV."], "caution": "Some of these results are doubtful; see the notes after them.", "structure": {"cell": {"a": 10.54, "b": 11.092, "c": 11.824}, "sites": [["Sr", "8l", 0, 0.2996, 0.2364], ["Sr", "8m", 0.1857, 0, 0.1665], ["Sr", "8n", 0.275, 0.3186, 0], ["Ga", "4g", 0, 0.1518, 0], ["Ga", "4i", 0, 0, 0.3925], ["Bi", "2b", 0, 0.5, 0.5], ["Bi", "2d", 0.5, 0, 0.5]], "relaxed_in": "r²SCAN", "starting_structure": "a calculated one from the Alexandria database"}, "values": {"magnetic_order": "ferromagnetic", "kind_of_order_is_decided_in_this_method": false, "net_moment_μB_per_formula_unit": 0.89, "magnetisation_T": 0.03, "site_moments_μB": {"Sr1": 0.04, "Sr2": 0.04, "Ga1": 0.04}, "spin_polarisation_at_fermi_level_percent": 5, "with_spin_orbit": {"net_spin_moment_μB_per_formula_unit": 0.93}, "without_it_on_the_same_k_points": {"net_spin_moment_μB_per_formula_unit": 0.95}, "list_of_orders": [{"order": "parallel spins", "energy_meV_per_magnetic_atom": 0}, {"order": "no moments", "energy_meV_per_magnetic_atom": 8.4}]}, "ground_state": {"method": "r²SCAN", "program": "dft", "energy_above_hull_meV_per_atom": 62}, "notes_on_the_results": {"notes": ["By their coarse meshes of k-points, the list's energies can be several meV off.", "The magnetic order is undecided, since the lowest states are too close to rank with confidence. One of them has a net moment of 0.4 μB per formula unit, and the values are for another. DFT often gives a metal weak moments that the real one lacks, so this one's may not be real.", "No state is clearly lower than this one, of those found from eight collinear starts. The list's distances and energies, per Sr or Ga atom, are from rougher runs with fewer k-points, on the structure relaxed from parallel spins. With the two compared states relaxed and with the full k-points, the best other state lies 6.9 meV per Sr or Ga atom higher. Most of the moment lies outside the spheres of the atoms that count as magnetic, so these energies aren't couplings between those atoms' spins. One rougher run, whose opposed spins are slight within the atomic spheres, ended 1.0 meV per Sr or Ga atom below parallel spins, and isn't counted among the other states. So parallel spins may lead by less or not at all."]}}